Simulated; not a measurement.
{"formula": "SrBi2O6", "space_group": "P-31m", "property": "point defect", "of": {"defect": "Sn on Bi's site"}, "method": {"name": "r²SCAN supercell at one k-point, searched from several starting structures in PBEsol, relaxed in VASP, given its energies by single points in our DFT code, corrected for its size, and set against HSE06's band edges", "program": "VASP 6.6.1 for the supercells' structures, with our DFT code for their energies, our DFT code for the band edges and the permittivity, and pydefect 0.10.1 for the correction", "known_error": "Twenty-four acceptors' levels were 0.26 eV from measured ones on average, and mostly too deep; formation energies were 0.5 eV off for Schottky and Frenkel pairs, nearly all in halides, and a like calculation of neutral oxygen vacancies was 0.8 eV off. All those tests but the oxygen vacancies' had VASP's energies for the supercells, and not our DFT code's. The cells weren't relaxed again in our DFT code, which would usually change the energies only slightly."}, "notes": ["Charges from +3 to −1 were calculated, in a supercell of 54 atoms whose images lie 9.6 Å apart. There, at one mean-value k-point, away from Γ, VASP relaxed 14 defect structures with PBEsol, and then, with r²SCAN, the best at each charge that the defect held. A relaxation stops, often at its first step in the second functional, once it is predicted to gain under 4 meV more in the first or 8 meV in the second, and that gain is counted. One that runs out of steps may have up to 50 meV left. The size correction (after Kumagai and Oba) uses a static permittivity of 7.7 to 12.4 by axis.", "Only the nearest neighbours are listed, so longer bonds may be left out. In such a compound of Bi, HSE06's gap may be too wide as well as too narrow, and the levels' depths err with it. The edges' error also passes into the formation energies of charged states, and of those with a shallow or localised carrier.", "The remaining notes are on the crystal's structure and ground state.", "The gap in r²SCAN is typically 20 to 30% too narrow, by our tests."], "caution": "Some of these results are doubtful; see the notes after them.", "values": {"host_band_gap_eV": 2.77, "stable_charges": null, "transition_levels": [{"charges": "+2/+1", "above_valence_band_eV": null, "below_conduction_band_eV": null}], "formation_energy_with_fermi_level_at_valence_band_top_eV": {"+2": 0.56, "+1": null}, "formation_energy_with_fermi_level_in_mid_gap_eV": null, "growth_for_these_energies": {"chemical_potentials_from_elements_at_0_K_eV": {"Sn": -5.68, "Bi": -3.3}, "in_equilibrium_with": ["the phases into which the crystal would decompose, in its place", "solid BiO₂ from the Materials Project", "solid Sr₂Bi₂O₇ (structure by analogy)", "solid Bi₂Sn₂O₇ from OQMD"]}, "unpaired_electrons": {"+2": 1}}, "structure": {"cell": {"a": 5.571, "c": 5.369}, "sites": [["Sr", "1a", 0, 0, 0], ["Bi", "2d", "1/3", "2/3", 0.5], ["O", "6k", 0.3706, 0, 0.2831]], "relaxed_in": "r²SCAN", "starting_structure": "a measured one from the Crystallography Open Database"}, "ground_state": {"method": "r²SCAN", "program": "our DFT code", "energy_above_hull_meV_per_atom": 21, "magnetic_order": "none"}, "notes_on_the_results": {"notes": ["Aligned by the mean electrostatic potential, HSE06's valence-band top lies 0.83 eV below r²SCAN's, and its conduction-band bottom 0.21 eV above r²SCAN's, whose gap is 1.73 eV with the supercell's settings. These values leave out spin–orbit coupling, which widens the ground state's gap by 0.04 eV. Unless it is said below, a deep level stays put while those edges move, so its depth changes by that edge's shift.", "The formation energies and levels are from single points in our DFT code with r²SCAN, at the same k-point, on the structures that VASP relaxed: the perfect cell's and the defect's at charges of +3, +2, +1, 0 and −1, and also as the trapped hole distorts it. The elements' energies are our DFT code's too, as the chemical potentials are. The structures, the spins, the orbitals that decide which states count and the relaxation that follows a capture are VASP's. So are r²SCAN's own gap and band edges above.", "The level (+2/+1) isn't given: a further electron may well be held like the one before it, but this method can't show how deeply.", "At a charge of −1, it has 6 O at 2.08 Å, where Bi had 6 O at 2.11 Å. At a charge of +2, with one unpaired electron and 90% of the atoms' spin on two O, it has 6 O at 1.99 to 2.26 Å, where Bi had 6 O at 2.11 Å, and lies 0.5 Å off the site. At a charge of 0 the defect has the localised hole. It is shared by two O, which close from 3.05 to 2.68 Å and hold 59% and 32% of its orbital.", "By these energies the crystal can't form from O₂ at 1000 K and 1 bar (−1.10 eV for O), so, of the growths that its competing phases allow, the one that needs the least of that gas is taken, whether or not it is the best. These energies put the crystal 20 meV per atom above its competing phases of other formulas, which is within the functional's error, so it is taken as level with them, which narrows the chemical potentials' range or fixes them.", "The following capture's numbers are only for information, and aren't settled, since the energy of one of its two charges isn't. At a charge of 0 the defect can capture an electron from the conduction-band bottom, which frees 1.36 eV. The atoms then move, by 3.6 amu^½ Å in mass-weighted distance, and give 0.95 eV to phonons, so the emission peaks at 0.40 eV. Of that relaxation, 0.30 eV is the correction for the cell's size, mostly for the ions' polarisation beyond it. The motion and its forces are only those within the cell. By the forces that set off that motion, the phonons' mean energy is 44 meV, and so the Huang–Rhys factor is 22. That makes the band 0.48 eV wide at half its height in the cold, and 0.58 eV at 300 K. The two states' parabolas cross 0.04 eV up, which is the classical barrier to capture without light. Any error in HSE06's gap passes into these energies.", "These further numbers aren't settled. A state at a charge of +1 isn't counted, since this method can't put a further, loosely held hole on the same footing as the trapped first one. If it is counted, then by r²SCAN's own states, at +3, +2, +1, 0 and −1, without the trapped one, (+2/+1) lies 0.36 eV above the valence-band top, and (+1/0) lies 0.85 eV above the valence-band top.", "Whether a charge more negative than +1 is stable isn't known, since that turns on an energy that this method can't give.", "These numbers aren't settled, and are only for information. The charges that came out stable are +2, 0 and −1. With the Fermi level at the valence-band top, the formation energy came out at 3.13 eV or less at a charge of +1, 1.55 eV at 0 and 2.96 eV at −1. A bound isn't a run's energy, but that of the next charge with a weakly bound carrier added. A localised carrier's energy is from an orbital of the distorted cell without it, and moves with its band edge from r²SCAN to HSE06. Counted from the valence-band top, the runs put the level (+2/0) at 0.49 eV and the level (0/−1) at 1.41 eV. In mid-gap the formation energy came out at 1.55 eV.", "The remaining notes are on the crystal's structure and ground state.", "Learned potentials relaxed some other structures of this formula and put them higher, and DFT didn't calculate them, so one may still be lower."]}, "run_times": {"this_property": ["Our DFT code, r²SCAN single point, 8 runs: from 3 s (9 atoms, 80 k-points) to 68 s (54 atoms, 1 k-point, spin-polarised) on 4 vCPUs, summing to 4.7 min.", "Our DFT code, HSE06 single point with band energies (9 atoms, 80 k-points, bands at 1 k-point): 21 s on 16 vCPUs (AMD EPYC).", "Our DFT code, r²SCAN single point with band energies, 2 runs (9 atoms, 150 k-points): 7 s (bands at 4 k-points) and 10 s (bands at 16 k-points) on 4 vCPUs.", "Our DFT code, r²SCAN DFPT Γ-point phonons, permittivity and Born charges with their ground state (9 atoms, 5×5×5 k-mesh, further k-points of its own for the field's response): 19 s on 16 vCPUs (AMD EPYC).", "pydefect, finite-size charge corrections, 24 runs: 1 to 4 s each on 4 vCPUs, summing to 58 s.", "Its runs, timed or not, include those on the perfect crystal, and any on an element, but not those behind its hull of competing phases."]}}